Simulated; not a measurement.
{"formula": "SrAuScS3", "space_group": "Pnma", "property": "spin–orbit splittings at the band edges", "method": {"name": "r²SCAN with spin–orbit coupling", "program": "dft", "known_error": "In our tests on 11 semiconductors with no atom heavier than tellurium, r²SCAN's split-off energies were typically 5% under the measured ones (in Carrier and Wei, arXiv:cond-mat/0403409), while its gaps are usually too narrow, and its spin splittings have had only one test against measurement (Sakano et al., arXiv:1205.3005)."}, "notes": ["The bands, and so the gap, were made self-consistent with spin–orbit coupling, with no atom moved.", "The crystal has an inversion, which with time reversal keeps every level twofold, so no band's spins are split.", "The remaining notes are on the crystal's structure and ground state.", "The ground state's two gaps alone don't show whether spin–orbit coupling has inverted the bands."], "caution": "The crystal's structure or ground state is in some doubt; see the notes after the results.", "structure": {"cell": {"a": 13.314, "b": 3.891, "c": 10.046}, "sites": [["Sr", "4c", 0.2349, 0.25, 0.0572], ["Au", "4c", 0.0207, 0.25, 0.9], ["Sc", "4c", 0.0097, 0.25, 0.3314], ["S", "4c", 0.0967, 0.25, 0.5589], ["S", "4c", 0.3694, 0.25, 0.7502], ["S", "4c", 0.3669, 0.25, 0.3544]], "relaxed_in": "r²SCAN", "starting_structure": "a calculated one from the Open Quantum Materials Database"}, "values": {"r²SCAN_gap_without_the_coupling_eV": 0.29, "r²SCAN_gap_with_the_coupling_eV": 0.25, "valence_top_at": "Γ", "conduction_bottom_at": "Γ", "valence_spin_splitting_meV": 0, "valence_spin_splitting_coefficient_α_eV_Å": 0, "conduction_spin_splitting_meV": 0, "conduction_spin_splitting_coefficient_α_eV_Å": 0}, "ground_state": {"method": "r²SCAN", "program": "dft", "energy_above_hull_meV_per_atom": 105, "magnetic_order": "none"}, "notes_on_the_results": {"notes": ["Without the coupling, neither edge is a threefold level that lies clear of the other bands, so no split-off energy is given.", "The remaining notes are on the crystal's structure and ground state.", "In r²SCAN, a gap as narrow as this crystal's is often half the real one, or less."]}, "run_times": {"this_property": ["r²SCAN+SOC single point with band energies (24 atoms, 36 k-points, with a search for the band edges over many further k-points): 21 s on 16 vCPUs (AMD EPYC)."]}}